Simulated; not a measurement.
{"formula": "UBr4Cl", "space_group": "P-1", "property": "band gap", "method": {"name": "HSE06, without phonons or spin–orbit coupling", "program": "dft", "known_error": "We have no test on such magnets, and in our tests on four magnetic dioxides of actinides HSE06 missed the measured gap by 0.3 eV on average."}, "notes": ["Whether the gap is direct is judged in the zone of the magnetic cell, which is twice as large as the crystal's primitive cell and folds its bands.", "Spin–orbit coupling, which is left out, splits a partly filled f shell, and may change this gap markedly.", "The remaining notes are on the crystal's structure and ground state.", "A partly filled 5f shell has several states in r²SCAN, and a calculation can end in one that is up to 0.1 eV per atom above the lowest, with another gap and another ranking of the magnetic orders.", "The ground state's moments on uranium are the spins alone, without the orbital moments that spin–orbit coupling brings. The real moments on uranium, and their order, may be quite different, or they may vanish.", "r²SCAN puts the filled 5f levels of uranium too high and the empty ones too low, so the real gap may be much wider than r²SCAN's, as it was by 1.5 to 2 eV in our tests of three dioxides.", "r²SCAN+rVV10 can choose the wrong magnetic order, or give one to a crystal that really has none."], "values": {"band_gap_eV": 2.65, "gap_type": "indirect, but nearly direct", "least_direct_gap_eV": 2.67, "band_gap_with_spin_orbit_eV": null}, "structure": {"cell": {"a": 6.528, "b": 7.238, "c": 10.113, "alpha": 107.82, "beta": 90.89, "gamma": 115.56}, "sites": [["U", "2i", 0.1054, 0.2184, 0.2156], ["Br", "2i", 0.0794, 0.806, 0.5585], ["Br", "2i", 0.2677, 0.1921, 0.9531], ["Br", "2i", 0.3179, -0.002, 0.255], ["Br", "2i", 0.4731, 0.5928, 0.3387], ["Cl", "2i", 0.1087, 0.6017, 0.8476]], "relaxed_in": "r²SCAN+rVV10", "starting_structure": "a calculated one from the Open Quantum Materials Database"}, "ground_state": {"method": "r²SCAN+rVV10", "program": "dft", "energy_above_hull_meV_per_atom": 2, "band_gap_eV": 1.33, "band_gap_with_spin_orbit_eV": 1.09, "magnetic_order": "antiferromagnetic"}, "notes_on_the_results": {"notes": ["HSE06 with spin–orbit coupling isn't set up here for magnets. The change that the coupling makes in r²SCAN+rVV10 would leave a gap of 2.41 eV, but what it does to this partly filled shell there needn't hold in HSE06."]}, "run_times": {"this_property": ["HSE06 single point with band energies, 2 runs (24 atoms, 12 k-points, bands at 7 k-points, spin-polarised): 12 to 19 min each on 32 vCPUs (Intel Xeon).", "PBEsol+U single point, 2 runs (24 atoms, 4 k-points, spin-polarised): 39 to 41 s each on 4 vCPUs (Intel Xeon).", "PBEsol+U search for the lowest filling of the orbitals (24 atoms, 4 k-points, spin-polarised, light settings): 2.5 min on 4 vCPUs (Intel Xeon).", "Together these used 17 vCPU-hours."]}}